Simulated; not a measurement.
{"formula": "HfZrSbP", "space_group": "P-3m1", "property": "optical response and colour of a metal", "method": {"name": "r²SCAN", "program": "dft", "known_error": "In our tests on 21 metals, its reflectance near 633 nm missed the measured one by 4 percentage points in the median, but by 19 to 28 in copper, TiN and AuAl₂, and in an earlier test by 38 in VN."}, "notes": ["The spectrum is that of independent particles, without local fields or spin–orbit coupling. The free electrons' damping isn't calculated, but taken as 0.1 eV. The transitions between bands are smeared by 0.1 eV, and their lifetimes, which would smooth peaks and dips, are left out.", "A reflectance is a flat surface's at normal incidence, and the colour is that of its mirror reflection in daylight. They and ε are means over polarisations. The film is free-standing and has that mean ε, and the sunlight is AM1.5G. The sphere is far smaller than the wavelength, and a value for a range is a mean over photon energy. The dip is the lowest clear local minimum from 390 to 750 nm, and its place is only rough.", "The lowest plasmon is taken as the first energy at which ε₁ rises through zero with an ε₂ under 2, or under 5 if that zero is sharp. The strongest peak of energy loss can lie far higher. Over 8 eV ε₁ often grazes zero, so the plasmon can be many eV wide, and another zero could have counted. Its energy hasn't been tested against measurement."], "structure": {"cell": {"a": 3.824, "c": 13.212}, "sites": [["Hf", "2d", "1/3", "2/3", 0.1015], ["Zr", "2d", "1/3", "2/3", 0.3962], ["Sb", "2d", "1/3", "2/3", 0.753], ["P", "1a", 0, 0, 0], ["P", "1b", 0, 0, 0.5]], "relaxed_in": "r²SCAN", "starting_structure": "a calculated one from the Open Quantum Materials Database"}, "values": {"unscreened_plasma_energy_of_free_electrons_eV": 2.53, "least_unscreened_plasma_energy_over_polarisations_eV": 2.25, "polarisation_of_plasmon_and_onset": "across c", "lowest_plasmon_eV": 18.43, "interband_onset_eV": null, "reflectance_percent": {"450 nm": 42, "550 nm": 44, "633 nm": 44, "650 nm": 45}, "permittivity_at_633_nm": {"ε1": 4.5, "ε2": 15}, "dip_in_reflectance": {"wavelength_nm": 460, "reflectance_percent": 42}, "interband_ε2": {"0.5 eV": 56, "0.75 eV": 42, "1 eV": 33, "1.25 eV": 28, "1.5 eV": 24, "2 eV": 15, "3 eV": 17, "5 eV": 8.9}, "colour_CIELAB": {"L*": 72, "a*": 0, "b*": 1, "C*": 1}, "sunlight_absorbed_by_an_opaque_piece_percent": 48, "daylight_through_a_10_nm_film_percent": 29, "width_of_hyperbolic_range_eV": 0.0, "absorption_of_a_small_sphere_in_water_um2_per_um3": {"400 to 700 nm": 13, "700 to 1350 nm": 5.8}, "mean_interband_ε2_from_800_to_2500_nm": 35}, "ground_state": {"method": "r²SCAN", "program": "dft", "energy_above_hull_meV_per_atom": 0, "magnetic_order": "none"}, "notes_on_the_results": {"notes": ["The free electrons' plasma energy is 2.53 eV (2.7 across c and 2.3 along c). The plasmon is given for light polarised across c, where the crystal conducts best. That polarisation's ε₁ first rises through zero at 0.78 eV, but with an ε₂ of 40 that is too damped to count as a plasmon. The lowest zero that is sharp, or has little loss, is the plasmon at 18.43 eV.", "Up to 8 eV, the mean ε₂ of the transitions between bands has a local peak of 18 at 3.2 eV. For light polarised across c, the ε₂ of the transitions between bands is already over 1 at 0.3 eV, the lowest energy that is looked at, so no onset is given. A clear window, in which it stays under 1 just above the plasmon, is looked for only where the plasmon lies under 5 eV.", "At 633 nm, depending on the polarisation, it reflects 42% across c and 49% along c, a contrast of 7 points.", "The absorption of a small sphere of it in water has no strong, clear peak between 0.5 and 5 eV, but rises to 53 μm² per μm³ by 5 eV. The sphere's plasmon needs ε₁ near −3.5 and a small ε₂.", "From 4.76 eV to 5.33 eV, ε₁ is negative for one polarisation and positive for another, and that is the widest of several such stretches. But to count as hyperbolic it has to be larger in size than ε₂ in both, and no such range is 0.05 eV wide. Within that stretch it comes nearest at 5.09 eV, where ε is −0.24 + 8.3i across c and 0.26 + 9.5i along c."]}, "run_times": {"this_property": ["r²SCAN single point with independent-particle optics (8 atoms, 450 k-points, 129 bands, k·p interpolation between the k-points): 1.7 min on 4 vCPUs (Intel Xeon)."]}}